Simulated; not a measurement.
{"formula": "Sb2S3", "space_group": "Pnma", "property": "point defect", "of": {"defect": "Te on Sb's site", "site": ["Sb", "4c", 0.0289, 0.25, 0.1732]}, "method": {"name": "r²SCAN+rVV10 supercell at one k-point, searched from several starting structures in PBEsol, corrected for its size, and set against HSE06's band edges, with the energies of the states that are stable or nearly so from a larger supercell of 120 atoms", "program": "VASP 6.6.1, with our DFT code for the band edges and the permittivity, and pydefect 0.10.1 for the correction", "known_error": "Twenty donors' levels were 0.15 eV from measured ones on average, but the seven deeper than 0.1 eV were 0.4 off and the worst 1.4; formation energies were 0.5 eV off for Schottky and Frenkel pairs, nearly all in halides, and a like calculation of neutral oxygen vacancies was 0.8 eV off; those tests had no larger supercell."}, "notes": ["Only the nearest neighbours are listed, so longer bonds may be left out. An element's sites are numbered in the order in which the structure lists them.", "The remaining notes are on the crystal's structure and ground state.", "The gap in r²SCAN+rVV10 is typically 20 to 30% too narrow, by our tests."], "caution": "The crystal's structure or ground state is in some doubt; see the notes after the results.", "values": {"host_band_gap_eV": 1.82, "stable_charges": [1, -1], "transition_levels": [{"charges": "+1/-1", "above_valence_band_eV": 1.03, "below_conduction_band_eV": 0.79}], "formation_energy_with_fermi_level_at_valence_band_top_eV": {"+1": -0.51, "0": 0.66, "-1": 1.55}, "formation_energy_with_fermi_level_in_mid_gap_eV": 0.4, "growth_for_these_energies": {"favours_the_defect": "most", "chemical_potentials_from_elements_at_0_K_eV": {"Te": 0.0, "Sb": -0.8}, "in_equilibrium_with": ["elemental S", "elemental Te"]}, "capture_of_a_carrier": {"charge_before": 0, "captures": "electron", "zero_phonon_line_eV": 0.93, "relaxation_energy_eV": 0.51, "mean_phonon_energy_meV": 21, "huang_rhys_factor": 24.8, "classical_barrier_to_nonradiative_capture_eV": 0.09, "emission_peak_if_radiative_eV": 0.42, "emission_width_at_300_K_eV": 0.39}}, "structure": {"cell": {"a": 11.479, "b": 3.842, "c": 11.215}, "sites": [["Sb", "4c", 0.0289, 0.25, 0.1732], ["Sb", "4c", 0.3526, 0.25, 0.965], ["S", "4c", 0.0496, 0.25, 0.6223], ["S", "4c", 0.2045, 0.25, 0.3091], ["S", "4c", 0.376, 0.25, 0.5608]], "relaxed_in": "r²SCAN+rVV10", "starting_structure": "a calculated one from the Materials Project"}, "ground_state": {"method": "r²SCAN+rVV10", "program": "our DFT code", "energy_above_hull_meV_per_atom": 0, "magnetic_order": "none"}, "notes_on_the_results": {"notes": ["Charges from +1 to −1 were calculated, in a supercell of 60 atoms whose images lie 11.2 Å apart. There, at one mean-value k-point, away from Γ, VASP relaxed 20 defect structures with PBEsol, and then, with r²SCAN+rVV10, the best at each charge that the defect held. A relaxation stops, often at its first step in the second functional, once it is predicted to gain under 4 meV more in the first or 8 meV in the second, and that gain is counted. One that runs out of steps may have up to 50 meV left. The size correction (after Kumagai and Oba) uses a static permittivity of 11 to 123 by axis. Each of two sites of Sb had its own search through the charges. The numbers here are for the site Sb1, on which the defect costs least in r²SCAN+rVV10, to within 0.05 eV, at a charge of −1.", "Aligned by the mean electrostatic potential, HSE06's valence-band top lies 0.21 eV below r²SCAN+rVV10's, and its conduction-band bottom 0.17 eV above r²SCAN+rVV10's, whose gap is 1.45 eV with the supercell's settings. These values leave out spin–orbit coupling, which narrows the ground state's gap by 0.05 eV. Unless it is said below, a deep level stays put while those edges move, so its depth changes by that edge's shift.", "With r²SCAN+rVV10, VASP also relaxed the states that are stable or nearly so in a larger supercell, of 120 atoms whose images lie 16.0 Å apart, and corrected them likewise. That changed their energies by +0.03 eV at +1, −0.03 eV at 0, −0.02 eV at 0 with the electron trapped and −0.01 eV at −1. The results include those changes, while the structures, the relaxation that follows a capture and any other state's energy are the first cell's. Counting from the valence-band top, the first cell alone gave (+1/−1) at 1.05 eV.", "The level (+1/−1) takes more than one electron at once (negative U), and there the charge 0 lies 0.14 eV higher.", "At a charge of +1, it has 3 S at 2.43 to 2.46 Å, where Sb had 3 S at 2.54 Å. At a charge of −1, it has 3 S at 2.41 to 2.87 Å, where Sb had 3 S at 2.54 Å, and one S atom has moved 0.8 Å away from the defect's site.", "At a charge of 0 the defect can capture an electron from the conduction-band bottom, which frees 0.93 eV. The atoms then move, by 4.0 amu^½ Å in mass-weighted distance, and give 0.51 eV to phonons, so the emission peaks at 0.42 eV. Of that relaxation, 0.13 eV is the correction for the cell's size, mostly for the ions' polarisation beyond it. The motion and its forces are only those within the cell. By the forces that set off that motion, the phonons' mean energy is 21 meV, and so the Huang–Rhys factor is 25. That makes the band 0.24 eV wide at half its height in the cold, and 0.39 eV at 300 K. The two states' parabolas cross 0.09 eV up, which is the classical barrier to capture without light. Any error in HSE06's gap passes into these energies. This capture is at the level (0/−1), 0.89 eV above the valence-band top and 0.93 eV below the conduction-band bottom. That isn't among the levels above, since the state at a charge of 0 misses being stable by 0.14 eV where it comes nearest. In that state, with one unpaired electron and 70% of the atoms' spin on one Te and one S, it has 2 S at 2.40 to 2.48 Å, where Sb had 3 S at 2.54 Å. Stiff modes rule the phonons' mean energy, so the Huang–Rhys factor is a lower bound. In our tests in GaN, this method's emission peaks were 0.15 to 0.9 eV too low.", "The levels on the other site are only for information, and are from r²SCAN+rVV10's energies in the first supercell, counted from HSE06's valence-band top. On Sb2 it costs as much in mid-gap, and has (+1/−1) at 1.23 eV.", "With the Fermi level less than 0.51 eV above the valence-band top, or less than 0.27 eV below the conduction-band bottom, its energy is below zero, so it would form until it had pushed the Fermi level back.", "The remaining notes are on the crystal's structure and ground state.", "The crystal's relaxation began in space group Pmn2_1 with 20 atoms in the primitive cell, and ended within 0.03 Å of the higher symmetry of space group Pnma.", "Only estimates put some other structures of this formula higher, so one may still be lower. They rest partly on a stored DFT result in ABINIT's r²SCAN, shifted by a fit to the scale of our DFT code's r²SCAN+rVV10, and partly on a structure that a learned potential relaxed, and DFT didn't."]}, "run_times": {"this_property": ["Our DFT code, r²SCAN single point, 2 runs (20 atoms): 13 s (20 k-points) and 20 s (90 k-points) on 4 vCPUs (AMD EPYC).", "Our DFT code, r²SCAN single point with band energies (20 atoms, 20 k-points, bands at 59 k-points): 11 s on 16 vCPUs (AMD EPYC).", "Our DFT code, r²SCAN single point with band energies, 5 runs (20 atoms): from 13 s (20 k-points, bands at 4 k-points) to 18 s (48 k-points, bands at 4 k-points) on 4 vCPUs (AMD EPYC), summing to 80 s.", "Our DFT code, HSE06 single point with band energies (20 atoms, 32 k-points, bands at 2 k-points): 1.9 min on 32 vCPUs (AMD EPYC).", "Our DFT code, r²SCAN DFPT Γ-point phonons, permittivity and Born charges with their ground state (20 atoms, 32 k-points, 32-point k-mesh for the density and further k-points of its own for the field's response): 2.4 min on 16 vCPUs (AMD EPYC).", "Our DFT code, r²SCAN DFPT Γ-point phonons with their ground state (20 atoms, 126 k-points): 2.1 min on 16 vCPUs (AMD EPYC).", "pydefect, finite-size charge corrections, 31 runs: 2 to 5 s each on 4 vCPUs, summing to 82 s.", "Its runs, timed or not, include those on the perfect crystal, and any on an element, but not those behind its hull of competing phases."]}}